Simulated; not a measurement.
{"defect": "Ti in place of Zr", "place": "3.0 Å from the electrode's outer plane at interface 2", "stack": "orthorhombic Hf₀.₅Zr₀.₅O₂ between TiN(111) electrodes with 5.6 more O per nm²", "series": ["Ti in place of the oxide's cation, in a stack of orthorhombic Hf₀.₅Zr₀.₅O₂ between TiN(111) electrodes with 5.6 more O per nm², by its depth", "Impurities in place of the oxide's cation at interface 2, in a stack of orthorhombic Hf₀.₅Zr₀.₅O₂ between TiN(111) electrodes with 5.6 more O per nm², by the element", "Ti in place of the oxide's cation at the interface, for orthorhombic Hf₀.₅Zr₀.₅O₂ between electrodes, by the electrode"], "model": "The clean cell has 374 atoms and an area of 160 Å², with sides of 15.2 and 10.5 Å. It repeats the electrode and the oxide with no vacuum, so it's a shorted capacitor with two interfaces, whose outer planes of metal are 18.1 Å apart. The electrode is 7 atomic planes of rock-salt TiN(111), ending in Ti. It's strained by +1.6% and +1.3% in the plane, to fit the oxide, which has r²SCAN's lattice. The oxide has 9 O atoms beyond its formula for each interface. Its interior is polarised across the layers, from interface 2 towards interface 1, and its planes of Hf and Zr alternate. From interface 1 to 2, its planes of 12 cations have 20, 24, 25, 24, 24, 24 and 21 O atoms before, between and after them. The oxide's first layer at interface 1 is polarised the other way, which makes a head-to-head wall about 5 Å in, with an extra O atom. The learned potential PET-MAD annealed its faces from 2200 K, with springs that kept the electrode whole and the layers from mixing. r²SCAN took the lowest of 3 such stacks, tried 14 local disturbances on it (none of the last round lowered it by over 0.06 eV), and relaxed its atoms and period. It is one model, and a real interface has many structures. The Zr atoms at the head-to-head wall can trap electrons, which then count in the charge state of a defect beside them.", "method": "Plane-wave PAW DFT, with waves that fade out about a cutoff of 510 eV and end at 561, a shifted 2×2×1 k-mesh and 0.2 eV of Gaussian smearing, extrapolated to none. The meta-GGA r²SCAN relaxed all the atoms. The screened hybrid HSE06, the meta-GGA LAK and the GGA PBEsol are single points on its structures. Each functional's last run had a search for lower electronic states, and a free spin unless a note says otherwise. A hybrid gives the oxide the widest gap of these, and is the least suited to the metal. The learned potential PET-MAD relaxed 13 starts at this site. r²SCAN relaxed 3 of the resulting forms. Before r²SCAN's lowest form was chosen, another learned potential relaxed 64 distortions of the best so far, which gave no new form to try. The lattice is the clean stack's. Every formation energy includes r²SCAN's step to a 4×4×1 mesh, which is +0.00 eV. The oxide's band edges are its bulk's in the same functional, lined up by the potential at its inner atoms. The cell is neutral, so any charge on the defect comes from the electrodes, whose Fermi level sets it. Every value is for this cell's 6.3 × 10¹³ defects per cm², with no correction to a lone defect. Inside the oxide that density favours smaller charges, lowers a positive defect's levels and raises a negative one's. No value has vibrations or temperature.", "known_errors": "Against 10 measured barriers for electrons, in stacks with stoichiometric interfaces, HSE06 was 1.34 eV off on average (42% of their size), mostly too low. That failed our check, as it did no better between like cases than predicting no change. Against 8 measured barriers for electrons, in stacks with oxidised interfaces, HSE06 was 0.80 eV off on average (25% of their size), mostly too low. That failed our check, as it did no better between like cases than predicting no change. A defect's shift of the barrier had the measured sign in 9 of 9 cases in HSE06, as a median over sites, though 7 of those medians were under 0.1 eV. No formation energy or size of a shift was checked. Where this model's barriers differ from a real gate's, a defect inside the oxide can take another charge there, and its energy differs by about its charge times that. In r²SCAN, doubling the cell's area (at one k-point) lowered the formation energies of charged defects inside the oxide by 0.07 to 0.21 eV in HfO₂ (four cases, averaging 3.5% of their mean size) and by 0.4 to 0.5 eV in SiO₂ (three, 23%). It moved two in amorphous Al₂O₃ by −0.1 and +0.7 eV, the second of which had rebuilt the small cell's glass, and two at an interface by up to 0.06 eV. A harder search, from other random starts, agreed within 0.02 eV in 22 of 23 sampled cases, and lowered one O vacancy in a glass by 1.4 eV (23%). Both used only PET-MAD. Further starts from another learned potential lowered 5 of 50 cases by over 0.1 eV, by a median of 0.4 eV (19%) and up to 4.8, and the method says whether this case had those. No search annealed, so a lower form can still be missed, above all in a glass.", "notes": ["In LAK, r²SCAN and PBEsol the oxide's inner atoms hold a little charge at the Fermi level, in the tails of the electrode's states or in states of their own.", "The clean oxide has filled states of its own in its gap, 1.1 eV under the Fermi level in r²SCAN.", "HSE06 gave no result. It ran out of memory or crashed, on the largest machine too."], "conventions": "A formation energy exchanges atoms with hcp Ti and hcp Zr. A solid element has its r²SCAN structure and no spin, and a hybrid's energy for a metal is a doubtful zero. Edges and peaks count from the Fermi level, and the near atoms' places from the defect, with z rising through the oxide from interface 1 to 2. The barrier runs from the Fermi level to the oxide's conduction edge. The bands' shift fades towards a far electrode because the two are shorted. The barrier's shift follows that of the bands back to the nearer interface, and a positive one raises the electrode's effective work function. A peak is one in the density of Kohn–Sham states on the oxide's atoms near the defect, between −5 and +2.8 eV, and isn't a charge transition level. An orbital of both spins that lay wholly on those atoms would count as two states.", "the_site_in_the_clean_stack_in_r²SCAN": [{"atom": "Zr342", "bonds_angstrom": ["O 1.99", "O 2.03", "O 2.07", "O 2.14", "O 2.26", "O 2.35"], "bader_charge": 2.63}], "formation_energy_eV": {"LAK": 0.65, "r²SCAN": 0.87, "PBEsol": 1.2}, "electron_barrier_of_the_clean_interface_eV": {"LAK": 0.74, "r²SCAN": 0.75, "PBEsol": 0.64}, "shift_of_that_barrier_eV": {"LAK": 0.11, "r²SCAN": 0.11, "PBEsol": 0.04}, "agreement_of_the_functionals": {"formation_energy": "the same sign in all, with a spread of 0.55 eV, or 61% of its mean size", "shift_of_the_barrier": "the same sign in all, with a spread of 0.07 eV, or 81% of its mean size"}, "relaxed_structure": {"r²SCAN": {"bonds_angstrom": {"Ti375": {"O368": 1.9, "O330": 1.97, "O329": 2.04, "O316": 2.07, "O319": 2.34, "O355": 2.64}}, "largest_move_of_a_host_atom_angstrom": {"within 5 Å": 0.14, "beyond": 0.08}, "near_atoms_angstrom": {"Ti375": [0.0, 0.0, 0.0], "O368": [0.32, 0.75, 1.72], "O330": [1.45, -1.06, -0.81], "O329": [0.99, 1.58, -0.83], "O316": [-1.49, 0.98, -1.03], "O319": [-1.15, -1.7, -1.12], "O355": [-1.17, -1.69, 1.65], "Ti15": [0.39, -0.88, 2.95], "O348": [1.95, -1.72, 1.77], "O351": [-2.6, 1.13, 1.7], "Hf306": [-0.07, 2.26, -2.42], "Hf303": [-2.42, -0.36, -2.39], "O294": [0.93, 0.52, -3.27], "Hf307": [2.53, -0.37, -2.4], "Zr339": [-2.53, 2.58, 0.15], "Ti12": [-1.07, 1.81, 2.96], "Zr337": [-2.54, -2.62, 0.2]}}}, "electrons": {"LAK": {"oxide_edges_nearest_the_defect_in_the_clean_stack_eV": {"valence": -3.88, "conduction": 0.7}, "those_edges_as_the_layer_of_defects_shifts_them_eV": {"valence": -3.81, "conduction": 0.77}, "peaks_that_it_adds_in_that_gap": [{"eV": -0.49, "state": "filled", "states_on_the_near_atoms": 1.0, "mostly_on": ["Ti375"]}, {"eV": 0.6, "state": "empty", "states_on_the_near_atoms": 0.4, "mostly_on": ["Ti375"]}], "bader_electrons_gained_by_the_electrode": -0.41, "bader_charges": {"Ti375": 2.02, "O368": -1.35, "O330": -1.34, "O329": -1.34, "O316": -1.39, "O319": -1.38, "O355": -1.43}, "their_changes_from_the_clean_stack": {"O368": 0.02, "O330": 0.0, "O329": 0.02, "O316": -0.01, "O319": 0.02, "O355": 0.03}, "spin_on_the_near_atoms_muB": 1.0, "shift_of_the_oxide's_bands_eV_by_distance_from_that_interface": {"4 Å": 0.07, "7 Å": 0.08, "9 Å": 0.07, "12 Å": 0.05, "15 Å": 0.03}}, "r²SCAN": {"oxide_edges_nearest_the_defect_in_the_clean_stack_eV": {"valence": -3.75, "conduction": 0.7}, "those_edges_as_the_layer_of_defects_shifts_them_eV": {"valence": -3.68, "conduction": 0.77}, "peaks_that_it_adds_in_that_gap": [{"eV": -0.37, "state": "filled", "states_on_the_near_atoms": 1.0, "mostly_on": ["Ti375"]}, {"eV": 0.6, "state": "empty", "states_on_the_near_atoms": 0.6, "mostly_on": ["Ti375"]}], "bader_electrons_gained_by_the_electrode": -0.39, "bader_charges": {"Ti375": 1.99, "O368": -1.33, "O330": -1.32, "O329": -1.32, "O316": -1.37, "O319": -1.36, "O355": -1.41}, "their_changes_from_the_clean_stack": {"O368": 0.03, "O330": 0.0, "O329": 0.02, "O316": 0.0, "O319": 0.01, "O355": 0.03}, "spin_on_the_near_atoms_muB": 0.99, "shift_of_the_oxide's_bands_eV_by_distance_from_that_interface": {"4 Å": 0.07, "7 Å": 0.08, "9 Å": 0.07, "12 Å": 0.05, "15 Å": 0.03}}, "PBEsol": {"oxide_edges_nearest_the_defect_in_the_clean_stack_eV": {"valence": -3.27, "conduction": 0.6}, "those_edges_as_the_layer_of_defects_shifts_them_eV": {"valence": -3.25, "conduction": 0.63}, "peaks_that_it_adds_in_that_gap": [{"eV": -0.03, "state": "at the Fermi level", "states_on_the_near_atoms": 1.4, "mostly_on": ["Ti375"]}, {"eV": 0.52, "state": "empty", "states_on_the_near_atoms": 1.6, "mostly_on": ["Ti375"]}], "bader_electrons_gained_by_the_electrode": -0.33, "bader_charges": {"Ti375": 1.97, "O368": -1.26, "O330": -1.26, "O329": -1.26, "O316": -1.31, "O319": -1.3, "O355": -1.35}, "their_changes_from_the_clean_stack": {"O368": 0.03, "O330": 0.01, "O329": 0.02, "O316": 0.0, "O319": 0.01, "O355": 0.02}, "spin_on_the_near_atoms_muB": 0.77, "shift_of_the_oxide's_bands_eV_by_distance_from_that_interface": {"4 Å": 0.03, "7 Å": 0.03, "9 Å": 0.02, "12 Å": 0.02, "15 Å": 0.02}}}, "run_times": ["search of the defect's forms with the learned potential PET-MAD (374 atoms): 336 s on 16 vCPUs (AMD EPYC).", "relaxation with r²SCAN, 5 runs (374 atoms): 123 to 1,450 s each on 32 vCPUs (AMD EPYC, AMD EPYC 9755, Intel Xeon).", "single point with r²SCAN, 4 runs (374 atoms): 703 to 2,610 s each on 32 vCPUs (AMD EPYC, AMD EPYC 9755).", "relaxations with a learned potential, and not DFT (374 atoms): 15 s on one shared H100.", "single point with r²SCAN (374 atoms): 1,820 s on 60 vCPUs (Intel Xeon).", "single point with HSE06 (374 atoms): 2,319 s on one H200.", "single point with HSE06, with no result as it ran out of memory: 769 s on one H100.", "run in the DFT code that needed a larger machine (374 atoms): 19,702 s on 60 vCPUs (Intel Xeon).", "single point with LAK, 2 runs (374 atoms): 1,137 to 2,284 s each on 32 vCPUs (AMD EPYC, AMD EPYC 9755).", "single point with PBEsol, 2 runs (374 atoms): 508 to 1,494 s each on 32 vCPUs (AMD EPYC, AMD EPYC 9755)."]}